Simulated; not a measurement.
{"formula": "Ho4Te3S4", "space_group": "C2/m", "property": "relaxed structure and formation energy", "method": {"name": "r²SCAN+rVV10", "program": "our DFT code", "known_error": "On compounds with a large volume per atom in our tests, it missed measured formation enthalpies by 0.06 eV per atom and volumes by 1.7% on average. Its competing phases and elements may have used any of our builds. Put on one zero, their energies agreed within 0.13 meV per atom in nine of ten, but about one magnetic run in fifty ended in another state."}, "notes": ["A learned potential took the relaxation's first steps, and DFT finished it. No distortion of lower symmetry was looked for, except any that an order of spins or orbitals brings, so the crystal may be unstable against one.", "The values with spin–orbit coupling rest on a further run, with no atom moved. All the others leave it out. In our tests on six compounds, our DFT code and VASP differed by 0.01 eV per atom on average in the coupling's effect on the formation energy.", "The hull is built from a list of measured and predicted phases of these elements, in the same method. Most of those were relaxed by a learned potential and then loosely by DFT, which in a few left the potential's cell as it was.", "A label such as Te1 counts that element's sites, in the structure's order.", "Our list of phases has no other structure of this formula, so none was compared.", "Ho is calculated as trivalent, with its 4f electrons held in the core, so their moment and levels are left out. Its PAW file is pslibrary's, regenerated with an added f projector that was set by agreement with VASP.", "Holding 4f in the core leaves false steps in formation energy from one lanthanide to the next. The energy above the hull mostly cancels these steps. A frozen 4f shell overstates the lanthanides' contraction. In our r²SCAN tests against measured cells, insulators' volumes were typically 2% too large with Pr or Nd and 1 to 2% too small with Dy to Tm, against 0.5% too large with Y, La or Lu.", "The gap in r²SCAN+rVV10 is typically 20 to 30% too narrow, by our tests.", "Its values with spin–orbit coupling are our DFT code's without it, plus the changes that VASP finds in r²SCAN, since our DFT code can't add it with our PAW files that hold 4f electrons in the core."], "structure": {"cell": {"a": 6.662, "b": 13.713, "c": 6.65, "beta": 103.32}, "sites": [["Ho", "8j", 0.2392, 0.3392, 0.7439], ["Te", "2a", 0, 0, 0], ["Te", "4i", 0.3668, 0, 0.6353], ["S", "4g", 0, 0.2827, 0], ["S", "4h", 0, 0.2111, 0.5]], "relaxed_in": "r²SCAN+rVV10", "before_relaxation": {"source": "a calculated one, made by putting other elements into a structure from the Materials Project or the Crystallography Open Database and relaxing it with the learned potential PET-OMat", "space_group": "C2/m", "cell": {"a": 6.72, "b": 13.834, "c": 6.708, "beta": 103.29}, "sites": [["Ho", "8j", 0.2397, 0.3386, 0.7443], ["Te", "2a", 0, 0, 0], ["Te", "4i", 0.3668, 0, 0.6346], ["S", "4g", 0, 0.2821, 0], ["S", "4h", 0, 0.2121, 0.5]]}}, "values": {"formation_energy_eV_per_atom": -1.992, "energy_above_hull_meV_per_atom": 0, "band_gap_eV": 1.63, "gap_is_direct": false, "least_direct_gap_eV": 1.66, "density_g_per_cm3": 6.58, "volume_Å3_per_atom": 26.87, "magnetic_order_without_4f_moments": "none", "formation_energy_with_spin_orbit_eV_per_atom": -1.981, "band_gap_with_spin_orbit_eV": 1.56, "least_direct_gap_with_spin_orbit_eV": 1.59, "dimensions_of_bonding": 3, "is_polar": false, "nearest_neighbours_Å": {"Ho–S": 2.66, "Te–Te": 2.8, "Ho–Te": 3.07}, "neighbours": {"Ho": "4 S at 2.66 to 2.72 Å and 3 Te (1 at 3.07, 1 at 3.27 and 1 at 3.30 Å) [distorted HoS₄Te₃ pentagonal bipyramid]", "Te1": "4 Ho at 3.07 Å", "Te2": "1 Te at 2.80 Å and 4 Ho (2 at 3.27 and 2 at 3.30 Å)", "S1": "4 Ho (2 at 2.70 and 2 at 2.71 Å)", "S2": "4 Ho (2 at 2.66 and 2 at 2.72 Å)"}, "shortest_distances_of_other_pairs_Å": {"Ho–Ho": 3.99}, "lowest_mixture_of_other_formulas": [{"formula": "Ho10Te7S10", "space_group": "P-1", "share_of_atoms": 0.818, "formation_energy_eV_per_atom": -2.024, "structure_is_from": "the Materials Project"}, {"formula": "Ho2S3", "space_group": "Pnma", "share_of_atoms": 0.101, "formation_energy_eV_per_atom": -2.435, "structure_is_from": "the Materials Project"}, {"formula": "HoTe3", "space_group": "Cmcm", "share_of_atoms": 0.081, "formation_energy_eV_per_atom": -1.061, "structure_is_from": "the Materials Project"}], "energy_above_that_mixture_meV_per_atom": -4}, "notes_on_the_results": {"notes": ["Through its 3 Te and 4 S, Ho shares faces with 2 Ho, edges with 6 Ho, and corners with 3 Ho.", "The formation energy is relative to hcp Ho (taken without spin, though weak 5d moments would lower that metal by about 20 meV per atom in r²SCAN with 4f frozen), trigonal Te and orthorhombic S₈.", "The relaxed crystal is itself among the listed phases, one built by analogy with a form of Dy₄Te₃S₄.", "No moments survive from a start with parallel spins.", "The band gap is indirect, from a point near k = (0, 0.42, 0.5) to the zone-boundary point k = (0, 0, 0.5). At their nearest, the two edges' k-points lie 0.19 Å⁻¹ apart. The least direct gap lies at the zone-boundary point k = (0, 0, 0.5). Here k is in the reciprocal axes of the conventional cell.", "In VASP's r²SCAN, the gap with spin–orbit coupling is 1.58 eV, against 1.64 eV without it."]}, "run_times": {"relaxation_and_ground_state": ["The learned potential PET-OMat, first guess at the structure, which DFT may not use (11 atoms): 9 s on 4 vCPUs (Intel Xeon).", "Our DFT code, r²SCAN+rVV10 single point (11 atoms, 36 k-points, spin-polarised): 20 s on 4 vCPUs (Intel Xeon).", "Our DFT code, r²SCAN+rVV10 single point (11 atoms, 135 k-points): 9 s on 16 vCPUs (AMD EPYC).", "Our DFT code, r²SCAN+rVV10 relaxation (11 atoms, 36 k-points, 6 steps): 24 s on 4 vCPUs (Intel Xeon Platinum 8259CL).", "Our DFT code, r²SCAN+rVV10 single point with band energies, 4 runs (11 atoms, 36 k-points): from 9 s (bands at 30 k-points) to 38 s (bands at 93 k-points) on 4 vCPUs, summing to 70 s."]}}